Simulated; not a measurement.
{"formula": "Mg2ScWO6", "space_group": "P1", "property": "lattice thermal conductivity", "of": {"temperature_K": 300}, "method": {"name": "the phonons' Boltzmann equation with three-phonon, four-phonon and isotope scattering but none by spins, and wave-like tunnelling between branches, on forces from r²SCAN+U", "program": "The DFT code, phono3py 4.13 and FourPhonon 1.3, with our own scripts for the force constants", "known_error": "Our test against measurement left out runs that failed such a check."}, "notes": ["The crystal is taken as perfectly ordered, and any mixing of its elements on one kind of site, as in a solid solution, would usually lower the conductivity, and greatly if their masses differ widely.", "The forces are those of the antiferromagnetic state that was calculated, at 0 K. Heat that the spins carry is left out, and so is their scattering of phonons. That scattering would lower the lattice's part, above all where the spins are disordered. In our test at 300 K, MnF₂, MnO and MnTe, and NiO and Fe₂O₃ with a U, came out at 0.7 to 1.4 times their measured conductivities, but Cr₂O₃ at 3.4 times.", "An element's sites are numbered in the order in which the structure lists them.", "Wavevectors q are in the reciprocal axes of the conventional cell.", "The values leave out spin–orbit coupling.", "The remaining notes are on the crystal's structure and ground state.", "The gap in r²SCAN+U may be too narrow, but a U on Mo or W can also open a gap in a crystal that is really a metal.", "The magnetic orders were compared without spin–orbit coupling, which is strong on W, and can change which is lowest.", "r²SCAN+U can choose the wrong magnetic order, or give one to a crystal that really has none.", "A U can give moments to a compound with one d electron that really has none, as it does the metal SrVO₃, and VO₂, whose ions really pair."], "caution": "Some of these results are doubtful; see the notes after them.", "structure": {"cell": {"a": 5.166, "b": 5.197, "c": 5.532, "alpha": 62.14, "beta": 62.84, "gamma": 60.59}, "sites": [["Mg", "1a", 0, 0, 0], ["Mg", "1a", 0.5027, 0.4853, 0.504], ["Sc", "1a", 0.2915, 0.2808, 0.1383], ["W", "1a", 0.7934, 0.7929, 0.6193], ["O", "1a", 0.056, 0.696, 0.818], ["O", "1a", 0.1793, 0.5836, 0.3327], ["O", "1a", 0.4081, 0.0714, 0.8177], ["O", "1a", 0.5933, 0.8849, 0.3381], ["O", "1a", 0.683, 0.4103, 0.8231], ["O", "1a", 0.8912, 0.1808, 0.3277]], "relaxed_in": "r²SCAN+U (U = 3 eV on W)", "starting_structure": "a calculated one from the Alexandria database"}, "values": {"conductivity_W_per_m_K": null}, "ground_state": {"method": "r²SCAN+U", "program": "dft", "energy_above_hull_meV_per_atom": 57, "magnetic_order": "antiferromagnetic"}, "notes_on_the_results": {"notes": ["The conductivity isn't settled, since the fitted force constants miss the cubic forces by 32.7%, where the limit is 25%. That is a failure of the fit, which in a magnet or a metal can come of the electrons changing their state as the atoms move.", "The solution itself came to 7.62 W/(m K), as a mean over directions. That and the figures below may be far off, and count as no values. The force constants were fitted to the forces in 142 randomly displaced supercells, with Born charges found by perturbation theory with PBEsol+U, on the crystal as relaxed in that, with a U of 6.2 eV on W.", "By direction, the solution came to 7.70 W/(m K) along a, 8.22 along b and 7.04 along c, and its principal values are 6.66, 7.45 and 8.76. The lowest lies 44° from c.", "The heat capacity is 2.86 MJ/(m³ K). In displacements as large as classical thermal motion's, the cubic forces are 17% of the harmonic ones. The strongest bonds set that figure, which says little of a loosely held atom. Over all the modes, most of which carry little heat, the phonons' widths are on average 1.7% of their frequencies. Four-phonon collisions make 3% of the scattering of those that carry the heat.", "Half of the heat is carried by phonons below 65 cm⁻¹, and nine tenths below 187, in a spectrum that reaches 813. Half is carried by free paths of over 59 nm, in modes that hold 0.49% of the heat capacity. Half is carried by phonons that are faster than 3.8 km/s, and half by those that live longer than 12 ps. These medians follow whichever modes still carry the heat, so more scattering can raise them.", "By frequency, in steps of 50 cm⁻¹ from zero, the shares of the heat are 26, 50, 12, 2, 2 and 2%, with 5% above 300. By branch, counted from the lowest at each wavevector, the first 6 carry 29, 32, 28, 1, 1 and 2%, and the other 24 together 7%.", "These are the 8 modes with the largest shares of the heat on this mesh of 1,089 wavevectors, each with its number of equivalent wavevectors, its frequency, speed and lifetime, and their joint share: branch 3 at q = (0, 0, 1/9), ×2, 53 cm⁻¹, 6.4 km/s, 43 ps, 3.2%; branch 3 at q = (1/11, 0, 0), ×2, 51 cm⁻¹, 6.9 km/s, 37 ps, 3.0%; branch 3 at q = (0, 1/11, 0), ×2, 52 cm⁻¹, 6.9 km/s, 37 ps, 2.9%; branch 3 at q = (1/11, 1/11, 1/9), ×2, 55 cm⁻¹, 6.8 km/s, 26 ps, 2.2%; branch 2 at q = (1/11, 1/11, 0), ×2, 38 cm⁻¹, 4.2 km/s, 73 ps, 2.2%; branch 1 at q = (0, 1/11, 0), ×2, 23 cm⁻¹, 4.5 km/s, 53 ps, 1.8%; branch 1 at q = (1/11, 1/11, 0), ×2, 29 cm⁻¹, 4.0 km/s, 69 ps, 1.8%; branch 1 at q = (0, 1/11, 1/9), ×2, 29 cm⁻¹, 4.0 km/s, 67 ps, 1.7%. The modes nearest Γ also stand for the longer waves that the mesh misses, so their shares, and those of the lowest frequencies, depend on the mesh.", "It would be 3% higher without four-phonon scattering, 1% higher with one isotope of each element, and the same by relaxation times, which treat every collision as resisting the flow. Tunnelling between modes gives 5% of it, or 0.36 W/(m K), which is left out of the shares of the heat above. Our own correction for the longest sound waves, which phono3py's mesh samples poorly, gives 16% of the conductivity. In grains of 100 nm, whose walls scatter every phonon, it is 4.61 W/(m K), or 60% as much. That includes 0.36 W/(m K) of tunnelling, which was calculated again with the walls' scattering added to the modes' widths. Of the heat in those grains, tunnelling aside, half is carried below 91 cm⁻¹ and nine tenths below 276, and the lowest three branches carry 81%. With tunnelling, the conductivity within such a grain is 4.66 W/(m K) along a, 4.92 along b and 4.30 along c. Tunnelling isn't calculated again for the mean values without four-phonon scattering and with one isotope of each element, but is held at 0.36 W/(m K).", "By the fitted force constants, the lowest optical mode at Γ is 202 cm⁻¹, with 46% of its kinetic energy on Mg (42% on Mg2), 26% on W and 18% on Sc; and the lowest mode of the waves that double the cell, at q = (1/2, 1/2, 0), is 103 cm⁻¹, with 72% of its kinetic energy on W and 17% on O. A mode can be low because its atoms are heavy, so these shares needn't show which atom is held most loosely.", "A separate calculation of its harmonic spectrum, by frozen waves, found no imaginary mode at its own wavevectors.", "The remaining notes are on the crystal's structure and ground state.", "The lowest calculated mixture of competing phases rests on the fitted energy of W, with which that metal's compounds are usually off by 0.1 eV for each of its atoms, and seldom by over 0.3. Alloys and other metal-rich compounds of W are left out in r²SCAN+U, and one of them might lower the mixture."]}, "run_times": {"this_property": ["Drawing of randomly displaced supercells: 4 s on 4 vCPUs (AMD EPYC).", "r²SCAN+U single point, 146 runs (spin-polarised): from 28 s (60 atoms, 12 k-points) to 4.3 min (100 atoms, 2×2×2 k-mesh) on 16 vCPUs (AMD EPYC), summing to 3.1 h.", "PBEsol+U single point, 4 runs (20 atoms, spin-polarised): from 13 s (24 k-points, light settings) to 27 s (48 k-points) on 4 vCPUs (AMD EPYC), summing to 78 s.", "PBEsol+U single point (20 atoms, 192 k-points, spin-polarised): 26 s on 16 vCPUs (AMD EPYC).", "PBEsol+U search for the lowest filling of the orbitals, 2 runs (20 atoms, 12 k-points, spin-polarised, light settings): 9 to 43 s each on 4 vCPUs (AMD EPYC).", "PBEsol+U relaxation (20 atoms, 48 k-points, spin-polarised, 7 steps): 24 s on 16 vCPUs (AMD EPYC).", "PBEsol+U single point with band energies, 3 runs (20 atoms, 192 k-points, spin-polarised): from 21 s (bands at 15 k-points) to 47 s (bands at 154 k-points) on 16 vCPUs (AMD EPYC), summing to 96 s.", "PBEsol+U DFPT permittivity and Born charges with their ground state (20 atoms, 72 k-points, further k-points of its own for the field's response, spin-polarised): 60 s on 16 vCPUs (AMD EPYC).", "phono3py and FourPhonon, phonon Boltzmann transport with three-phonon scattering and randomly sampled four-phonon processes, after a fit of force constants to given forces (10 atoms, 1,089 three-phonon q-points): 22 min on 16 vCPUs (AMD EPYC).", "Together these used 56 vCPU-hours."]}}